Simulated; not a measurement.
{"formula": "Li2Cu2UTe4", "space_group": "C2/m", "property": "magnetic ground state among collinear orders", "method": {"name": "r²SCAN+rVV10", "program": "dft", "known_error": "On compounds of Ce, Yb and the actinides in our tests, it told rightly whether a magnet has a net moment or is an antiferromagnet in 29 of 41, and gave moments to 30 of 43 that have no magnetic order. Its competing phases and elements may have used any of our builds. Put on one zero, their energies agreed within 0.13 meV per atom in nine of ten, but about one magnetic run in fifty ended in another state."}, "notes": ["The moments are spins alone, and a site's is that within a sphere whose radius is about 0.4 of its atom's shortest bond.", "A label such as Te1 counts that element's sites, in the structure's order.", "The values with spin–orbit coupling rest on a further run, with no atom moved and the spins started along c. All the others leave it out. A small change in an actinide's spin doesn't show that the coupling matters little.", "A partly filled 5f shell has several states in r²SCAN, and a calculation can end in one that is up to 0.1 eV per atom above the lowest, with another gap and another ranking of the magnetic orders. In our tests, r²SCAN's volumes for metals with moments on uranium ran from 4% too small to 7% too large.", "The moments on uranium are the spins alone, without the orbital moment, which opposes the spin and is usually as large or larger. The real moments on uranium, and their order, may be quite different, and in many such metals they vanish.", "DFT can miss strong correlation in the 5f bands of uranium, so the real states at the Fermi level may be quite different.", "r²SCAN+rVV10 can give a metal moments that are too large, or that the real one lacks, and can choose the wrong order."], "caution": "Some of these results are doubtful; see the notes after them.", "values": {"magnetic_order": "antiferromagnetic", "kind_of_order_is_decided_in_this_method": false, "net_moment_μB_per_formula_unit": 0.0, "site_moments_μB": {"U": [2.25, -2.25], "Te1": [0.03, -0.03], "Te2": [0.05, -0.05]}, "with_spin_orbit": {"sizes_of_spin_moments_μB": {"U": 2.06}}, "without_it_on_the_same_k_points": {"sizes_of_spin_moments_μB": {"U": 2.23}}, "list_of_orders": [{"order": "the ground state's order (spins opposed in none of the U–U pairs at 4.15 Å, all at 7.98 Å and half at 8.23 Å)", "energy_meV_per_magnetic_atom": -7.6}, {"order": "spins opposed in none of the U–U pairs at 4.15 Å, all at 7.98 Å and none at 8.23 Å", "energy_meV_per_magnetic_atom": -6.7}, {"order": "spins opposed in none of the U–U pairs at 4.15 Å, all at 7.98 Å and all at 8.23 Å", "energy_meV_per_magnetic_atom": -6.3}, {"order": "spins opposed in none of the U–U pairs at 4.15 Å, half at 7.98 Å and all at 8.23 Å", "energy_meV_per_magnetic_atom": -4.5}, {"order": "parallel spins", "energy_meV_per_magnetic_atom": 0}, {"order": "spins opposed in all of the U–U pairs at 4.15 Å, half at 7.98 Å and half at 8.23 Å", "energy_meV_per_magnetic_atom": 15.6}]}, "structure": {"cell": {"a": 15.408, "b": 4.15, "c": 8.253, "beta": 120.25}, "sites": [["Li", "4i", 0.1225, 0, 0.6846], ["Cu", "4i", 0.3138, 0, 0.009], ["U", "2a", 0, 0, 0], ["Te", "4i", 0.2285, 0, 0.2217], ["Te", "4i", 0.4958, 0, 0.7261]], "relaxed_in": "r²SCAN+rVV10", "starting_structure": "a calculated one from the Alexandria database"}, "ground_state": {"method": "r²SCAN+rVV10", "program": "dft", "energy_above_hull_meV_per_atom": 48}, "notes_on_the_results": {"notes": ["By their coarse meshes of k-points, the list's energies can be several meV off.", "The magnetic order is undecided, since the lowest states are too close to rank with confidence. One of them has a net moment of 2.0 μB per formula unit, and the values are for another. Spins are parallel out to 4.15 Å, and opposed in all of the U–U pairs at 7.98 Å and in half at 8.23 Å.", "This is the lowest state found from nine collinear starts. The list's distances and energies, per U, are from rougher runs with fewer k-points, on the structure relaxed from parallel spins. With the two compared states relaxed and with the full k-points, this state lies 2.9 meV per U below parallel spins. The list leaves out further states, from −4.3 up."]}}